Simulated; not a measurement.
{"formula": "Sc2Se2S", "space_group": "Immm", "property": "phonon spectrum", "method": {"name": "harmonic phonons by finite displacements in r²SCAN", "program": "The DFT code for the forces and phonopy 4.13 for the interpolation, with our own scripts for the force constants and sums", "known_error": "In our tests of r²SCAN on insulators without moments, the highest optical frequency at Γ, without any longitudinal shift, was typically 1.3% from the measured one (91 crystals) and the entropy at 298 K 1.2% (62), with nine in ten within about 6 and 4%, but one soft polar mode was 30% too low."}, "notes": ["The force constants are from frozen waves at 5 distinct wavevectors, on a superlattice that is at least 7 Å across.", "The LO–TO splitting is from Born charges and ε∞ found by perturbation theory with r²SCAN.", "The optical frequencies at Γ are without the shift of the longitudinal modes.", "On a superlattice under 10 Å across the displacements may be off by 5% or more, since it has few of the long waves on which they rest.", "The sums over the modes are given whether or not the crystal survives to each temperature, and leave out anharmonicity and thermal expansion.", "An instability between the calculated wavevectors could be missed, as could a weak one to a uniform strain.", "The Debye temperature is that of a Debye spectrum with the same mean frequency, and can lie far from the usual one, which rests on the sound waves.", "The dispersion's lines are in the reciprocal axes of the conventional cell, and run from Γ up to the wave that doubles the primitive cell. A point with * is interpolated, which is least sure for the lowest branches, and can make a real mode imaginary. At ζ = 0 the longitudinal modes have their shift for that direction. On a superlattice under 10 Å across, a low mode with * can be off by half or more, as one was in our test of HfVGe.", "Wavevectors q are in the reciprocal axes of the conventional cell."], "values": {"has_imaginary_modes": false, "highest_frequency_cm-1": 369, "optical_frequencies_at_gamma_cm-1": [109, 117, 132, 134, 167, 175, 200, 212, 216, 233, 288, 295], "highest_longitudinal_frequency_at_gamma_cm-1": 369, "frequencies_at_zone_boundary_cm-1": {"q = (0, 0, 1)": [47, 73, 89, 92, 106, 115, 134, 156, 180, 197, 211, 213, 236, 310, 360], "q = (0, 1/2, 1/2)": [57, 71, 95, 120, 128, 160, 164, 170, 181, 198, 233, 237, 245, 313, 317], "q = (1/2, 0, 1/2)": [94, 100, 113, 117, 117, 134, 136, 197, 198, 201, 206, 220, 266, 289, 299], "q = (1/2, 1/2, 0)": [109, 117, 123, 130, 137, 174, 180, 181, 197, 205, 211, 246, 270, 290, 310]}, "dispersion_cm-1": {"(ζ, 0, 0)": {"ζ = 0": [0, 0, 0, 109, 117, 132, 134, 175, 183, 200, 212, 216, 288, 295, 352], "ζ = 1/4*": [59, 65, 109, 118, 125, 128, 130, 188, 199, 206, 208, 208, 258, 278, 346], "ζ = 1/2*": [94, 99, 110, 118, 120, 128, 141, 195, 198, 201, 208, 223, 268, 277, 307], "ζ = 3/4*": [68, 102, 103, 103, 111, 128, 141, 196, 202, 209, 218, 227, 244, 289, 305], "ζ = 1": [47, 73, 89, 92, 106, 115, 134, 156, 180, 197, 211, 213, 236, 310, 360]}, "(0, ζ, 0)": {"ζ = 0": [0, 0, 0, 109, 117, 134, 136, 167, 175, 212, 216, 233, 288, 295, 318], "ζ = 1/4*": [27, 41, 88, 105, 117, 149, 162, 167, 178, 195, 232, 233, 287, 289, 315], "ζ = 1/2*": [58, 71, 95, 103, 140, 164, 164, 168, 181, 202, 233, 241, 242, 310, 317], "ζ = 3/4*": [80, 81, 86, 104, 106, 134, 159, 168, 181, 200, 210, 221, 235, 314, 344], "ζ = 1": [47, 73, 89, 92, 106, 115, 134, 156, 180, 197, 211, 213, 236, 310, 360]}, "(0, 0, ζ)": {"ζ = 0": [0, 0, 0, 109, 117, 132, 134, 167, 175, 200, 212, 233, 235, 295, 369], "ζ = 1/4*": [16, 23, 38, 107, 115, 131, 133, 165, 176, 199, 212, 230, 233, 299, 368], "ζ = 1/2*": [31, 44, 69, 103, 111, 123, 134, 161, 178, 198, 213, 220, 234, 305, 365], "ζ = 3/4*": [42, 62, 88, 95, 108, 116, 134, 157, 180, 198, 213, 213, 236, 308, 362], "ζ = 1": [47, 73, 89, 92, 106, 115, 134, 156, 180, 197, 211, 213, 236, 310, 360]}}, "density_of_states": {"bin_width_cm-1": 20, "percent_of_modes": [0, 0, 2, 3, 5, 14, 13, 5, 7, 11, 10, 6, 5, 6, 4, 4, 2, 1, 0]}, "mean_frequency_cm-1": 181, "mean_frequency_by_element_cm-1": {"Sc": 200, "Se": 146, "S": 213}, "debye_temperature_of_the_mean_frequency_K": 347, "widest_gap_cm-1": 0, "zero_point_energy_meV_per_atom": 33.6, "vibrational_free_energy_meV_per_atom": {"50 K": 33, "100 K": 30, "200 K": 13, "298 K": -15, "600 K": -142, "1000 K": -370}, "vibrational_entropy_J_per_K_mol_atoms": {"50 K": 2.5, "100 K": 9.7, "200 K": 22.5, "298 K": 31.5, "600 K": 48.2, "1000 K": 60.8}, "isochoric_heat_capacity_J_per_K_mol_atoms": {"50 K": 6.0, "100 K": 14.8, "200 K": 21.4, "298 K": 23.2, "600 K": 24.5, "1000 K": 24.8}, "isochoric_specific_heat_at_298_K_J_per_g_K": 0.415, "mean_on_site_force_constant_N_per_m": {"Sc": 118, "Se": 112, "S": 98}, "rms_displacement_along_one_axis_at_298_K_Å": {"Sc": 0.09, "Se": 0.086, "S": 0.101}, "rms_displacement_along_one_axis_at_0_K_Å": {"Sc": 0.047, "Se": 0.041, "S": 0.055}, "rms_displacement_by_axis_at_298_K_Å": {"Sc": {"a": 0.082, "b": 0.092, "c": 0.096}, "Se": {"a": 0.086, "b": 0.076, "c": 0.096}, "S": {"a": 0.076, "b": 0.132, "c": 0.085}}}, "structure": {"cell": {"a": 3.731, "b": 5.397, "c": 11.519}, "sites": [["Sc", "4i", 0, 0, 0.1571], ["Se", "4j", 0.5, 0, 0.3235], ["S", "2b", 0, 0.5, 0.5]], "relaxed_in": "r²SCAN", "starting_structure": "a calculated one from the Alexandria database"}, "ground_state": {"method": "r²SCAN", "program": "dft", "energy_above_hull_meV_per_atom": 35, "magnetic_order": "none"}, "notes_on_the_results": {"notes": ["The zone's boundary is listed only where a wave doubles the cell. The softest mode there has 61% of its kinetic energy on Se and 39% on Sc, and moves the atoms mostly along b.", "The spectrum has no gap wider than 6 cm⁻¹.", "The remaining notes are on the crystal's structure and ground state.", "At its size, the gap in r²SCAN is typically 20 to 40% too narrow, by our tests, and can be under half the real one."]}, "run_times": {"this_property": ["r²SCAN single point, 7 runs (5 atoms, 512 k-points): 16 to 45 s each on 4 vCPUs (AMD EPYC), summing to 4.3 min.", "r²SCAN single point, 20 runs (10 atoms, 256 k-points): 17 to 65 s each on 16 vCPUs, summing to 8.4 min.", "r²SCAN DFPT permittivity and Born charges with their ground state (5 atoms, 192 k-points, further k-points of its own for the field's response): 19 s on 16 vCPUs (AMD EPYC).", "phonopy, phonon spectrum and thermal properties from given force constants (5 atoms): 2 s on 4 vCPUs (Intel Xeon).", "phonopy, phonon density of states from given force constants (5 atoms): 2 s on 4 vCPUs (Intel Xeon).", "phonopy, phonon dispersion from given force constants (5 atoms): 1 s on 4 vCPUs (Intel Xeon).", "Together these used 2.6 vCPU-hours."]}}